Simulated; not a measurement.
{"formula": "Cs2UOBr5", "space_group": "I4mm", "property": "orbital make-up of the electronic states", "method": {"name": "r²SCAN+U (U = 1 eV on uranium), with Löwdin's projections of the states", "program": "dft", "known_error": "We haven't tested it with a U on an f shell, and without a U another choice of orbitals often changes a share by 10 to 60% of itself, and typically moves a centre by 0.1 eV, or by 0.3 for an early metal's d and 0.7 for a metal's p."}, "notes": ["The DFT code projects the states on free atoms' orbitals, made orthogonal by Löwdin's method, and our own script averages over energy, so counts and shares are approximate.", "A shell's centre is the mean energy of the middle 80% of its filled states, over all its element's atoms, and its marks are the means around their 10% and 90% points. Its count includes its share of the bonds, so a formally empty shell has one too.", "What a shell has below the lowest energy that is counted, as in the 2s bands of N, O and F, is left out, so its count can be short.", "Energies are from the valence-band top, and states are counted down to −12 eV, or −17 for Cs 5p. A shell may have gaps between its marks, so its centre is a mean and needn't be a level. Weight in a distant band can pull a mark far out, and the centre too.", "The U lowers the filled states of the shell that it acts on and raises the empty ones, so these figures depend on its size.", "In reality the 5f states of U are much changed by spin–orbit coupling and by correlation, which are left out, so their figures are only a rough guide.", "The shares of the highest filled and the lowest empty state are means over any states that are degenerate with them. Those within 0.3 eV can differ, since a flatter band nearby can outweigh that state.", "The rest of the states lies in shells that aren't named, such as most elements' outer s, or in no orbital, as between the atoms. Most metals' empty p shells aren't projected on, so their neighbours' counts and shares take in part of that weight.", "The empty d shell of Cs isn't projected on, so the other atoms' shares take in part of that weight.", "The d shell of U is wide enough to take in part of the neighbours' states, so its weight in the filled states can be too high.", "These states are calculated without spin–orbit coupling, which would split Br 4p and Cs 5p.", "The remaining notes are on the crystal's structure and ground state.", "The ground state's moments on uranium are the spins alone, without the orbital moments that spin–orbit coupling brings. The real moments on uranium, and their order, may be quite different, or they may vanish.", "In our tests on UO₂, CeO₂ and CeF₃, the gap in r²SCAN+U was about 1 to 3 eV too narrow (against the measured gaps in Chen and Kaltsoyannis, J. Phys. Chem. C 126, 11426, 2022; Lukens et al., Chemical Science, 2023; and Itoh et al., Journal of Luminescence, 2009).", "With spin–orbit coupling a gap in r²SCAN+U is usually too narrow, so it needn't be nearer the real one than the gap without.", "r²SCAN+U can choose the wrong magnetic order, or give one to a crystal that really has none."], "caution": "The crystal's structure or ground state is in some doubt; see the notes after the results.", "structure": {"cell": {"a": 7.978, "c": 10.63}, "sites": [["Cs", "4b", 0, 0.5, 0], ["U", "2a", 0, 0, 0.24], ["O", "2a", 0, 0, 0.0704], ["Br", "2a", 0, 0, 0.498], ["Br", "8c", 0.249, 0.249, 0.2497]], "relaxed_in": "r²SCAN+U (U = 1 eV on uranium)", "starting_structure": "a calculated one from the Alexandria database"}, "values": {"filled_shells": {"Cs 5p": {"electrons_per_atom": 6.0, "centre_eV": -7.01, "lower_mark_eV": -7.1, "upper_mark_eV": -7.0}, "U 6d": {"electrons_per_atom": 1.9, "centre_eV": -2.65, "lower_mark_eV": -3.1, "upper_mark_eV": -1.7}, "U 5f": {"electrons_per_atom": 2.7, "centre_eV": -0.98, "lower_mark_eV": -2.8, "upper_mark_eV": 0.0}, "O 2p": {"electrons_per_atom": 4.3, "centre_eV": -2.78, "lower_mark_eV": -3.1, "upper_mark_eV": -1.2}, "Br 4p": {"electrons_per_atom": 5.4, "centre_eV": -1.48, "lower_mark_eV": -2.6, "upper_mark_eV": -0.7}}, "shares_within_0.3_eV_of_the_valence_band_top_percent": {"U 5f": 99}, "shares_within_0.3_eV_of_the_conduction_band_bottom_percent": {"U 5f": 85, "Br 4p": 12, "U 6d": 1, "the rest": 2}, "shares_of_the_highest_filled_state_percent": {"U 5f": 99}, "shares_of_the_lowest_empty_state_percent": {"U 5f": 85, "Br 4p": 12, "U 6d": 1, "the rest": 2}}, "ground_state": {"method": "r²SCAN+U", "program": "dft", "energy_above_hull_meV_per_atom": 27, "magnetic_order": "antiferromagnetic", "kind_of_order_is_decided_in_this_method": false}, "notes_on_the_results": {"notes": ["The highest energy at which Cs 5p holds most of the states is −6.91 eV, and the next band begins 3.60 eV above that.", "The remaining notes are on the crystal's structure and ground state.", "The magnetic order is undecided, since the lowest states are too close to rank with confidence. The spins lie 7.8 Å or more apart and hardly couple, so they would be paramagnetic at all but the lowest temperatures.", "The gap depends on the order: in r²SCAN+U and on the same k-points, another state, with a net moment of 1.0 μB per formula unit, has a gap that is 0.06 eV narrower.", "The electrons with a U may settle in several states, and this is the lowest that a search found in this cell."]}, "run_times": {"this_property": ["r²SCAN+U single point with density of states (18 atoms, 48 k-points, 245-point k-mesh for the density of states, spin-polarised): 1.9 min on 16 vCPUs (Intel Xeon)."]}}